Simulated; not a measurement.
{"formula": "Ba2AgAu4Ga3", "space_group": "P-4m2", "property": "electric field gradients and quadrupole couplings", "method": {"name": "r²SCAN", "program": "dft", "known_error": "These runs use's own PAW data, which differ from the ground state's."}, "notes": ["The gradients are for atoms at rest. Vzz is the tensor's principal value of largest size. A coupling is the size of eQVzz/h, for the isotope's tabulated quadrupole moment Q (Stone, IAEA, INDC(NDS)-0833, 2021). A site's number counts its element's sites in the structure's order.", "Spin–orbit coupling is left out, which can move the gradients at and beside Au. In our tests it moved some heavy elements' by next to nothing, and Bi's in Bi₂Se₃ by over half."], "caution": "Some of these results are doubtful; see the notes after them.", "structure": {"cell": {"a": 4.701, "c": 10.544}, "sites": [["Ba", "2g", 0, 0.5, 0.2493], ["Ag", "1a", 0, 0, 0], ["Au", "1c", 0.5, 0.5, 0.5], ["Au", "1d", 0, 0, 0.5], ["Au", "2g", 0, 0.5, 0.8621], ["Ga", "1b", 0.5, 0.5, 0], ["Ga", "2g", 0, 0.5, 0.6132]], "relaxed_in": "r²SCAN", "starting_structure": "a calculated one from the Alexandria database"}, "values": {"sites": {"Ba": {"Vzz_1e21_V_per_m2": -2.24, "asymmetry": 0.38, "isotope": "137Ba", "quadrupole_coupling_size_MHz": 12.8, "highest_NQR_line_MHz": 6.55}, "Ag": {"Vzz_1e21_V_per_m2": 5.48, "asymmetry": 0.0}, "Au1": {"Vzz_1e21_V_per_m2": 15.4, "asymmetry": 0.0, "Vzz_axis": "along c", "isotope": "197Au", "quadrupole_coupling_size_MHz": 204, "highest_NQR_line_MHz": 102}, "Au2": {"Vzz_1e21_V_per_m2": 12.9, "asymmetry": 0.0, "Vzz_axis": "along c", "isotope": "197Au", "quadrupole_coupling_size_MHz": 170, "highest_NQR_line_MHz": 85.1}, "Au3": {"Vzz_1e21_V_per_m2": 12.2, "asymmetry": 0.7, "Vzz_axis": "at right angles to c", "isotope": "197Au", "quadrupole_coupling_size_MHz": 162, "highest_NQR_line_MHz": 87.2}, "Ga1": {"Vzz_1e21_V_per_m2": -3.68, "asymmetry": 0.0, "isotope": "69Ga", "quadrupole_coupling_size_MHz": 15.2, "highest_NQR_line_MHz": 7.61}, "Ga2": {"Vzz_1e21_V_per_m2": -1.24, "asymmetry": 0.04, "isotope": "69Ga", "quadrupole_coupling_size_MHz": 5.13, "highest_NQR_line_MHz": 2.56}}}, "ground_state": {"method": "r²SCAN", "program": "dft", "energy_above_hull_meV_per_atom": 21, "magnetic_order": "none"}, "notes_on_the_results": {"notes": ["By Löwdin's projections in the DFT code, Au1's d orbitals hold 9.61 electrons, and dxy + dx²−y² − (dxz + dyz)/2 − dz² is −0.02, with z along the axis of Vzz; Au2's d orbitals hold 9.62 electrons, and dxy + dx²−y² − (dxz + dyz)/2 − dz² is −0.02, with z along the axis of Vzz; Au3's d orbitals hold 9.65 electrons, and dxy + dx²−y² − (dxz + dyz)/2 − dz² is −0.05, with z along the axis of Vzz. These counts move charge from anions to cations, so they compare only between sites with like neighbours, and to about 0.03 electron. A positive imbalance makes Vzz more positive, but uneven p orbitals, which aren't counted, often outweigh it.", "The gradient at Au1, Au2 and Au3 is less sure than the known error says. Those of linear gold(I) were 11 to 38% too small, and those of square-planar gold(III) up to 1.9 mm/s off, most of all where the measured one is near zero.", "At Ba, Ag, Ga1 and Ga2, a coarser mesh of k-points may change the gradient by up to a quarter, or by 0.04 × 10²¹ V/m² where it is small."]}, "run_times": {"this_property": ["r²SCAN single point with electric field gradients (10 atoms, 1,690 k-points): 1.7 min on 4 vCPUs (Intel Xeon).", "r²SCAN single point with electric field gradients on a coarser k-mesh as a check (10 atoms, 784 k-points): 54 s on 4 vCPUs (Intel Xeon).", "r²SCAN single point (10 atoms, 384 k-points): 35 s on 4 vCPUs (AMD EPYC).", "Together these used 13 vCPU-minutes."]}}